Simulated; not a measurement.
{"formula": "Ru3IrO8", "space_group": "Immm", "property": "dilute substitutional solute", "of": {"solute": "V"}, "method": {"name": "r²SCAN supercell, relaxed in a fixed cell and corrected for its strain", "program": "dft", "known_error": "In pure non-magnetic metals, plain r²SCAN missed 22 measured heats of solution by 0.13 eV on average and up to 0.5, 32 changes of volume by 0.6 Å³ and up to 3.8, with transition metals' the worst, and 18 bindings with a vacancy by 0.07 eV and up to 0.2, and all three heats at saturation were 0.3 to 0.7 eV too high; no compound was checked; no magnet was checked in this functional."}, "notes": ["No site between the atoms was calculated. Each relaxation kept its starting symmetry, so a lower form with less would have been missed. Zero-point motion and the entropy of vibrations are left out.", "An element's sites are numbered in the order in which the structure lists them.", "The values leave out spin–orbit coupling.", "The remaining notes are on the crystal's structure and ground state.", "Without a U, r²SCAN can turn an insulating oxide or halide with moments into a metal.", "The magnetic orders were compared without spin–orbit coupling, which is strong on Ru, and can change which is lowest.", "r²SCAN can give a metal moments that are too large, or that the real one lacks, and can choose the wrong order."], "values": {"replaces": "Ru", "site": ["Ru", "4f", 0.2507, 0.5, 0], "heat_of_solution_from_its_element_eV": -5.41, "chemical_potential_of_the_replaced_atom_for_that_heat_from_its_element_eV": -1.38, "heat_of_solution_at_saturation_eV": 0.35, "change_of_volume_Å3_per_solute_atom": -1.8, "solute_moment_μB": -0.8}, "structure": {"cell": {"a": 6.259, "b": 6.347, "c": 6.341}, "sites": [["Ru", "2a", 0, 0, 0], ["Ru", "4f", 0.2507, 0.5, 0], ["Ir", "2b", 0, 0.5, 0.5], ["O", "4i", 0, 0, 0.3058], ["O", "4j", 0.5, 0, 0.3061], ["O", "8n", 0.2496, 0.1941, 0]], "relaxed_in": "r²SCAN", "starting_structure": "an ordered model of a disordered alloy, made by putting other elements into a structure from the Materials Project or the Crystallography Open Database and relaxing it with the learned potential PET-OMat"}, "ground_state": {"method": "r²SCAN", "program": "dft", "energy_above_hull_meV_per_atom": 0, "magnetic_order": "ferrimagnetic"}, "notes_on_the_results": {"notes": ["One atom of V took the place of one of Ru or Ir or O in a ferrimagnetic supercell of 96 atoms that repeats every 10.9 Å, and the atoms were relaxed in the fixed cell. Each of six unlike sites was calculated.", "Its heat of solution on Ru2 is −5.41 eV, counted from bcc V (space group Im-3m), so dissolving it gives off heat. That is for the growth of the host that favours the solute most, with a chemical potential, counted from the element at 0 K, of −1.38 eV for Ru, in equilibrium with O₂ gas at 1000 K and 1 bar and solid Ru₂IrO₆ from our own calculations. It would be −5.37 eV on Ir, −5.35 eV on Ru1, 3.46 eV on O3, 4.43 eV on O2 and 4.65 eV on O1, in the growth that favours each. So those differences aren't site preferences. In a growth in which the host is poorest in Ru, the V prefers the site of Ru2 to that of Ir by 0.04 eV. In a growth in which the host is poorest in Ir, the V prefers the site of Ru2 to that of Ir by 0.04 eV. In a growth in which the host is poorest in O, the V prefers the site of Ru2 to that of Ir by 0.04 eV. At saturation the heat on Ru2 is 0.35 eV, with chemical potentials, counted from the elements at 0 K, of −5.03 eV for V and −0.65 eV for Ru, in equilibrium with elemental Ir, solid Ru₂IrO₆ from our own calculations and solid V₆O₁₃ from the Materials Project. That heat depends on how stable solid Ru₂IrO₆ really is, for which only a predicted structure was used. The higher that is, the less dissolves.", "Relaxing moves the nearest atoms: 6 O by 0.03 Å inwards on average. By the cell's stress and the host's bulk modulus, each atom of V would shrink the crystal by 1.8 Å³, or 17% of a mean atom's volume. The V has a moment of 0.85 μB, against the host's. It changes the crystal's net moment by −1.89 μB."]}, "run_times": {"this_property": ["Choice of a supercell: 4 s on 16 vCPUs (AMD EPYC).", "r²SCAN single point (12 atoms, 1,536 k-points, spin-polarised): 89 s on 4 vCPUs (Intel Xeon 6975P-C).", "r²SCAN single point, 16 runs (spin-polarised): from 26 s (12 atoms, 1,536 k-points) to 8.2 min (96 atoms, 192 k-points) on 16 vCPUs (AMD EPYC), summing to 49 min.", "r²SCAN single point, 4 runs (96 atoms, 192 k-points, spin-polarised): 6.4 to 10 min each on 32 vCPUs (AMD EPYC), summing to 33 min.", "r²SCAN relaxation in a fixed cell, 12 runs (96 atoms, 3×3×3 k-mesh, spin-polarised): from 96 s (4 steps) to 12 min (13 steps) on 16 vCPUs (AMD EPYC), summing to 56 min.", "Together these used 46 vCPU-hours.", "Its runs, timed or not, include those on the perfect crystal, but not any shared ones behind its elements' energies and its competing phases."]}}